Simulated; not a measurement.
{"formula": "Li7Sn2", "space_group": "Cmmm", "property": "Seebeck coefficient against doping and temperature", "of": {"carriers": "electrons"}, "method": {"name": "Boltzmann equation at a constant relaxation time, on r²SCAN's bands with spin–orbit coupling", "program": "The DFT code and BoltzTraP2 26.3.1", "known_error": "In our tests on six undoped semimetals at 300 K, it had the wrong sign in four, and missed the measured coefficients by 9 to 177 μV/K. In later tests with the DFT code on ScAs and WSi₂, whose bands overlap by over 1 eV, it had the right signs, and missed their small coefficients by up to 7 μV/K. Our only test on a doped crystal whose bands overlap by over 0.1 eV in r²SCAN was Cu₃SbSe₄, which is really a semiconductor, and there it missed measured coefficients by up to 340 μV/K."}, "notes": ["Each mass is that of one parabolic band with as many electrons and the same conductivity or Seebeck coefficient. Those are of the electrons alone, and count the undoped crystal's own among them.", "The values without an axis are for grains of all orientations side by side.", "While one sign of carrier conducts, the coefficient depends on how the relaxation time changes with energy, and not on its length. The second set of values has scattering in proportion to the density of states, which in doped crystals missed measurements by more, nearly always falling short, and sometimes had the wrong sign. Among undoped semimetals it had the measured sign in CoSi, NbP, NbAs, TaAs and ScAs, but on r²SCAN's bands not in Fe₂VAl.", "Doping only moves the Fermi level in the static crystal's bands, which is crude at 10²¹ per cm³. Phonon drag and polarons are left out, and whether the crystal can be so doped or so heated isn't calculated."], "caution": "Some of these results are doubtful; see the notes after them.", "values": {"net_doping_per_cm3": [1e+18, 1e+19, 1e+20, 1e+21], "seebeck_coefficient_microvolt_per_K": {"300 K": [-7, -7, -7, -5], "600 K": [-10, -10, -10, -7], "900 K": [-9, -9, -9, -7]}, "seebeck_coefficient_with_scattering_by_density_of_states_microvolt_per_K": {"300 K": [-3, -3, -4, -12], "600 K": [-12, -12, -12, -17], "900 K": [-16, -17, -17, -19]}, "seebeck_coefficient_by_axis_microvolt_per_K": {"a": {"300 K": [-21, -21, -21, -13], "600 K": [-34, -34, -33, -20], "900 K": [-37, -37, -36, -23]}, "b": {"300 K": [-13, -13, -14, -17], "600 K": [-13, -13, -16, -27], "900 K": [-6, -6, -9, -27]}, "c": {"300 K": [0, 0, 0, 1], "600 K": [1, 1, 1, 3], "900 K": [3, 3, 3, 6]}}, "conductivity_over_relaxation_time_1e18_per_ohm_m_s": {"300 K": [120, 120, 130, 140], "600 K": [130, 130, 130, 140], "900 K": [130, 130, 130, 140]}, "conductivity_over_relaxation_time_by_axis_1e18_per_ohm_m_s": {"a": {"300 K": [99, 100, 100, 140], "600 K": [100, 100, 100, 130], "900 K": [100, 100, 110, 130]}, "b": {"300 K": [30, 30, 31, 40], "600 K": [33, 33, 33, 41], "900 K": [36, 36, 36, 42]}, "c": {"300 K": [240, 240, 240, 240], "600 K": [240, 240, 240, 240], "900 K": [240, 240, 240, 240]}}, "undoped_seebeck_coefficient_microvolt_per_K": {"300 K": -7, "600 K": -10, "900 K": -9}, "undoped_seebeck_coefficient_with_scattering_by_density_of_states_microvolt_per_K": {"300 K": -3, "600 K": -12, "900 K": -16}, "undoped_seebeck_coefficient_by_axis_microvolt_per_K": {"a": {"300 K": -21, "600 K": -34, "900 K": -37}, "b": {"300 K": -13, "600 K": -13, "900 K": -6}, "c": {"300 K": 0, "600 K": 1, "900 K": 3}}, "undoped_conductivity_over_relaxation_time_1e18_per_ohm_m_s": {"300 K": 120, "600 K": 130, "900 K": 130}, "undoped_conductivity_over_relaxation_time_by_axis_1e18_per_ohm_m_s": {"a": {"300 K": 99, "600 K": 100, "900 K": 100}, "b": {"300 K": 30, "600 K": 33, "900 K": 36}, "c": {"300 K": 240, "600 K": 240, "900 K": 240}}, "undoped_carriers_of_each_sign_per_cm3": {"300 K": 1.4e+21, "600 K": 1.4e+21, "900 K": 1.5e+21}, "fermi_level_above_the_conduction_band_bottom_eV": {"300 K": [0.62, 0.62, 0.64, 0.74], "600 K": [0.62, 0.62, 0.64, 0.75], "900 K": [0.62, 0.63, 0.64, 0.75]}, "conductivity_mass_in_electron_masses": {"300 K": [0.77, 0.77, 0.78, 0.86], "600 K": [0.78, 0.78, 0.79, 0.88], "900 K": [0.8, 0.8, 0.81, 0.91]}, "seebeck_mass_in_electron_masses": {"300 K": [0.95, 0.95, 0.96, 0.76], "600 K": [0.82, 0.82, 0.82, 0.65], "900 K": [0.72, 0.71, 0.71, 0.57]}, "highest_power_factor_over_relaxation_time_1e10_W_per_m_K2_s": {"300 K": 0.76, "600 K": 1.4, "900 K": 1.1}, "doping_at_that_power_factor_per_cm3": {"300 K": 3e+20, "600 K": 3e+20, "900 K": 4e+20}, "seebeck_coefficient_at_that_power_factor_microvolt_per_K": {"300 K": -8, "600 K": -10, "900 K": -9}, "overlap_of_these_bands_eV": 1.55}, "structure": {"cell": {"a": 9.786, "b": 13.825, "c": 4.713}, "sites": [["Li", "2a", 0, 0, 0], ["Li", "2c", 0.5, 0, 0.5], ["Li", "4g", 0.3443, 0, 0], ["Li", "4j", 0, 0.1737, 0.5], ["Li", "8p", 0.186, 0.1582, 0], ["Li", "8q", 0.1576, 0.3399, 0.5], ["Sn", "4h", 0.1617, 0, 0.5], ["Sn", "4i", 0, 0.3186, 0]], "relaxed_in": "r²SCAN", "starting_structure": "a measured one from the Crystallography Open Database"}, "ground_state": {"method": "r²SCAN", "program": "dft", "energy_above_hull_meV_per_atom": 3, "magnetic_order": "none"}, "notes_on_the_results": {"notes": ["The undoped crystal's own electrons and holes change the coefficient by 10 μV/K or more up to 10²¹ per cm³ at 300 K, up to 10²¹ at 600 K and up to 10²¹ at 900 K, and the second set's often at heavier doping and lower temperature too. Those values hang on the overlap, and on giving electrons and holes the same relaxation time. r²SCAN can close a real gap. HSE06 gives these bands no gap.", "The bands have an overlap of 1.55 eV, against an overlap of 1.46 eV without spin–orbit coupling. A narrow gap or an overlap can change much with the method, and these results with it.", "Within 0.3 eV of their bottom, the conduction bands have minima at a point near k = (0.42, 0, 0.5) (2 valleys). Here k is in the reciprocal axes of the conventional cell. Valleys with a barrier of under 15 meV between them count as one.", "BoltzTraP2 interpolated the bands from 671 k-points that symmetry leaves distinct, and misses further points in and around the overlap by about 5 meV.", "If the real crystal has a gap, even HSE06 may leave it too narrow or closed, since the structure was relaxed without one, which can move the bonds that set it.", "The undoped values hang on the overlap, and the coefficient above all on the assumption that electrons and holes have the same relaxation time.", "The highest power factor is sought among the dopings of 10¹⁷ to 10²¹ per cm³ that give the coefficient the carriers' own sign, and leave the Fermi level within 0.5 eV of the overlap. At 300, 600 and 900 K its coefficient is under 100 μV/K in size, so the carriers' own conduction of heat would leave a poor thermoelectric."]}, "run_times": {"this_property": ["r²SCAN+SOC single point with band energies, 4 runs (18 atoms, 168 k-points): from 27 s (bands at 27 k-points) to 83 s (bands at 250 k-points) on 16 vCPUs, summing to 3.6 min.", "BoltzTraP2, band interpolation and Boltzmann transport (18 atoms, 13 bands, 671 irreducible k-points): 17 s on 4 vCPUs (AMD EPYC).", "BoltzTraP2, band interpolation and search for valleys (18 atoms, 13 bands, 671 irreducible k-points): 12 s on 4 vCPUs (AMD EPYC).", "Together these used 59 vCPU-minutes."]}}